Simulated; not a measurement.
{"formula": "Sr6CaY2Cu6Ga3O21", "space_group": "Cc", "property": "magnetic ground state among collinear orders", "method": {"name": "r²SCAN", "program": "dft", "known_error": "On oxides and halides that come out as metals without a U in our tests, it told rightly whether a magnet has a net moment or is an antiferromagnet in 25 of 44, and gave moments to 32 of 38 that have no magnetic order. Its competing phases and elements may have used any of our builds. Put on one zero, their energies agreed within 0.13 meV per atom in nine of ten, but about one magnetic run in fifty ended in another state."}, "notes": ["The moments are spins alone, and a site's is that within a sphere whose radius is about 0.4 of its atom's shortest bond.", "A label such as Cu1 counts that element's sites, in the structure's order.", "Without a U, r²SCAN can turn an insulating oxide or halide with moments into a metal.", "r²SCAN can give a metal moments that are too large, or that the real one lacks, and can choose the wrong order."], "caution": "Some of these results are doubtful; see the notes after them.", "structure": {"cell": {"a": 23.617, "b": 5.434, "c": 16.019, "beta": 103.06}, "sites": [["Sr", "4a", 0, 0.2354, 0], ["Sr", "4a", 0.0002, 0.2354, 0.6676], ["Sr", "4a", 0.0018, 0.2379, 0.3343], ["Sr", "4a", 0.301, 0.2622, 0.4342], ["Sr", "4a", 0.3023, 0.2643, 0.1009], ["Sr", "4a", 0.3027, 0.2649, 0.7682], ["Ca", "4a", 0.1514, 0.2499, 0.3836], ["Y", "4a", 0.1513, 0.2499, 0.0489], ["Y", "4a", 0.1514, 0.2501, 0.7182], ["Cu", "4a", 0.0791, 0.2507, 0.1933], ["Cu", "4a", 0.079, 0.2511, 0.5254], ["Cu", "4a", 0.0795, 0.2497, 0.8595], ["Cu", "4a", 0.2233, 0.2503, 0.9074], ["Cu", "4a", 0.2236, 0.249, 0.2415], ["Cu", "4a", 0.2236, 0.2491, 0.5736], ["Ga", "4a", 0.401, 0.18, 0.3149], ["Ga", "4a", 0.4015, 0.1798, 0.9816], ["Ga", "4a", 0.4015, 0.1796, 0.6486], ["O", "4a", 0.0848, 0.493, 0.946], ["O", "4a", 0.0847, 0.4921, 0.776], ["O", "4a", 0.088, 0.4991, 0.1121], ["O", "4a", 0.0878, 0.0035, 0.7781], ["O", "4a", 0.0877, 0.0068, 0.9474], ["O", "4a", 0.0895, 0.0018, 0.6134], ["O", "4a", 0.213, 0.4984, 0.6545], ["O", "4a", 0.215, 0.4932, 0.9899], ["O", "4a", 0.2149, 0.4967, 0.8205], ["O", "4a", 0.2146, -0.0005, 0.6543], ["O", "4a", 0.218, 0.0082, 0.8204], ["O", "4a", 0.218, 0.0068, 0.9904], ["O", "4a", 0.3268, 0.2865, 0.2681], ["O", "4a", 0.3272, 0.288, 0.6032], ["O", "4a", 0.3281, 0.293, 0.9356], ["O", "4a", 0.4013, 0.1355, 0.099], ["O", "4a", 0.4007, 0.1359, 0.4322], ["O", "4a", 0.4021, 0.1358, 0.7661], ["O", "4a", 0.4759, 0.2863, 0.9857], ["O", "4a", 0.4754, 0.2884, 0.651], ["O", "4a", 0.4746, 0.2929, 0.3182]], "relaxed_in": "r²SCAN", "starting_structure": "a calculated one from the Materials Project"}, "values": {"magnetic_order": "antiferromagnetic", "kind_of_order_is_decided_in_this_method": false, "net_moment_μB_per_formula_unit": 0.0, "site_moments_μB": {"Cu1": [0.38, -0.38], "Cu2": [0.38, -0.38], "Cu3": [0.31, -0.31], "Cu4": [0.31, -0.31], "Cu5": [0.38, -0.38], "Cu6": [0.38, -0.38]}, "list_of_orders": [{"order": "spins opposed in all of the Cu2–Cu6 pairs at 3.33 Å, all of the Cu4–Cu5 pairs at 3.80 Å, all of the Cu2–Cu3 pairs at 3.80 Å, all of the Cu1–Cu3 pairs at 3.80 Å, all of the Cu1–Cu2 pairs at 3.82 Å and all of the Cu2–Cu4 pairs at 8.16 Å", "energy_meV_per_magnetic_atom": -8.7}, {"order": "the ground state's order (spins opposed in all of the Cu2–Cu6 pairs at 3.33 Å, all of the Cu4–Cu5 pairs at 3.80 Å, all of the Cu2–Cu3 pairs at 3.80 Å, all of the Cu1–Cu3 pairs at 3.80 Å, all of the Cu1–Cu2 pairs at 3.82 Å and none of the Cu2–Cu4 pairs at 8.16 Å)", "energy_meV_per_magnetic_atom": -8.7}, {"order": "spins opposed in half of the Cu2–Cu6 pairs at 3.33 Å, all of the Cu4–Cu5 pairs at 3.80 Å, half of the Cu2–Cu3 pairs at 3.80 Å, all of the Cu1–Cu3 pairs at 3.80 Å, half of the Cu1–Cu2 pairs at 3.82 Å and half of the Cu2–Cu4 pairs at 8.16 Å", "energy_meV_per_magnetic_atom": -7.1}, {"order": "spins opposed in none of the Cu2–Cu6 pairs at 3.33 Å, all of the Cu4–Cu5 pairs at 3.80 Å, all of the Cu2–Cu3 pairs at 3.80 Å, all of the Cu1–Cu3 pairs at 3.80 Å, none of the Cu1–Cu2 pairs at 3.82 Å and all of the Cu2–Cu4 pairs at 8.16 Å", "energy_meV_per_magnetic_atom": 0}]}, "ground_state": {"method": "r²SCAN", "program": "dft", "energy_above_hull_meV_per_atom": 3}, "notes_on_the_results": {"notes": ["By their coarse meshes of k-points, the list's energies can be several meV off.", "The magnetic order is undecided, since the lowest states are too close to rank with confidence. One of them has a net moment of 0.4 μB per formula unit, and the values are for another. Spins are opposed in all of the Cu3–Cu4 pairs at 3.31 Å and in all of the Cu1–Cu5 pairs at 3.32 Å. The pairs that O bridges at over 140° are Cu–O–Cu at 3.81 Å (166 to 172°), all opposed.", "This is the lowest state found from 56 collinear starts. The list's distances and energies, per Cu, are from rougher runs with fewer k-points, on the structure relaxed from parallel spins. With the two compared states relaxed and with the full k-points, this state lies 12.3 meV per Cu below the state that parallel spins led to. Some spins of a parallel start turned over by themselves, so there is no relaxed parallel state to compare with. The list leaves out further states, from −4.6 up."]}}